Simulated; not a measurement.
{"material": "P6₃/mmc AuSn(0001) on Pm-3m NbRh₃(110)", "family": "joints between two conductors", "design": {"substrate": "NbRh3", "film": "AuSn", "fit": 1}, "method": "One abrupt interface between two stoichiometric slabs in vacuum, at 0 K, with the film strained to the substrate. Indices are on the axes of each space group's standard setting. Each crystal was relaxed beforehand in r²SCAN+rVV10 in VASP. The learned potential PET-MAD ranked its faces and endings, and with D3 chose the arrangement, and but for magnetic metals and some other magnets set the film's thinning and inner displacements and each slab's far face, which DFT holds as they are. r²SCAN+rVV10 in our DFT code (PAW, 480 eV, dipole correction) relaxed up to 6 Å on each side of the interface, and the same atoms of each slab alone, for up to three pairs of endings. The values are those of the pair with the highest work of separation less the cost of its two cuts, which is the potential's less what the bare slabs gain in DFT.", "check_against_measurements": {"summary": "The works were compared with published values for 30 pairs. The 6 pairs of solid elements, whose values rest on estimated surface energies, were 0.27 J/m² off (root mean square), but the 24 of a metal on a carbide, nitride or boride, mostly measured as liquid drops and then raised by 28% (the median by which the solid metals' calculated surface energies exceed their liquids' measured surface tensions), were 1.3 J/m² too high on average, and their differences hardly beat predicting none (1.15 against 1.26 J/m²). The work functions of 41 faces, nearly all of elements, were 0.31 eV off, and 0.11 eV too low on average. Works between other compounds, and the distance, are unchecked. About a fifth of the library was added after this comparison: most of its magnets, ordered alloys and semimetals, every crystal of over 24 atoms, and those with Pr, Nd or a noble gas.", "properties": {"work of separation": {"bar": "missed, with an error in a change of 1.18 J/m², against a bar of 0.45 and 1.44 for predicting no change", "least_change_taken_as_resolved": "1.45 J/m²"}, "contact potential": {"bar": "missed, with an error in a change of 0.41 eV, against a bar of 0.30 and 0.82 for predicting no change", "least_change_taken_as_resolved": "0.45 eV"}}}, "warnings": ["Nothing tests how far the two crystals would react in time, or whether this interface could be grown. Other faces, endings or oxygen contents can give very different values."], "caution": "Some of these results are doubtful; see the notes after them.", "substrate": {"formula": "NbRh3", "space_group": "Pm-3m", "lattice_lengths_A": [3.86, 3.86, 3.86], "face": "(110)", "cells_in_the_ending": 1, "outer_planes_before_relaxing": "Rh, NbRh at 1.4 Å, Rh₂ at 2.7 Å (the cut goes through a plane of Rh₂, and leaves it partly filled, with Rh)", "on_the_relaxed_bare_face": "each element's outermost atom lies at a depth of 0.0 Å for Rh and 1.2 Å for Nb", "bare_work_function_eV": 4.12}, "film": {"formula": "AuSn", "space_group": "P6_3/mmc", "lattice_lengths_A": [4.334, 4.334, 5.586], "face": "(0001)", "cells_in_the_ending": 1, "outer_planes_before_relaxing": "Au, Sn at 1.4 Å, Au at 2.8 Å", "on_the_relaxed_bare_face": "each element's outermost atom lies at a depth of 0.0 Å for Au and 1.2 Å for Sn", "note": "The lattice lengths are the unstrained crystal's, and the bare levels the strained film's.", "bare_work_function_eV": 4.39}, "fit": "5 cells of AuSn(0001) on 4 of NbRh₃(110), with [1-100] along [001], in 84.3 Å² and 130 atoms; the film is strained by +2.8% and +0.8% in the plane and −1.0% along its normal", "values": {"work_of_separation_J_per_m2": 3.65, "shortest_distance_across_A": 2.61, "contact_potential_eV": 0.28}, "standard_errors": {}, "definitions": {"work_of_separation_J_per_m2": "The energy to part the interface into two relaxed slabs, with the film still strained.", "shortest_distance_across_A": "The shortest distance between an atom of the substrate and one of the film.", "contact_potential_eV": "The film's work function less the substrate's, on the bare faces that join."}, "search": ["the learned potential PET-MAD, with D3's dispersion, relaxed 48 placings of 6 pairs of endings, and has a work of separation of 3.79 J/m² for this one", "NbRh₃ ends, before relaxing and in one cell of its face, in Rh, NbRh at 1.4 Å, Rh₂ at 2.7 Å (the cut goes through a plane of Rh₂, and leaves it partly filled, with Rh)", "AuSn ends, before relaxing and in one cell of its face, in Au, Sn at 1.4 Å, Au at 2.8 Å"], "other_endings": ["in the same DFT with NbRh₃ ending in Rh₂, NbRh at 1.4 Å, Rh₂ at 2.7 Å and AuSn ending in Sn, Au at 1.4 Å, Sn at 2.8 Å, which ranks 0.24 J/m² behind: contact potential −0.04 eV and work of separation 3.35 J/m², with a bare work function of 4.33 eV for NbRh₃, a bare work function of 4.29 eV for AuSn and Sn–Rh nearest across (its joined cell's furthest atom, of Sn, moved 0.48 Å)", "in the same DFT with NbRh₃ ending in NbRh, Rh₂ at 1.4 Å, NbRh at 2.7 Å, which ranks 0.41 J/m² behind: contact potential +0.32 eV and work of separation 2.93 J/m², with a bare work function of 4.08 eV for NbRh₃ and Au–Rh nearest across (its joined cell's furthest atom, of Au, moved 1.06 Å; less sure, for a rearranged bare slab)"], "bonding": "shortest distance across 2.61 Å (Sn–Rh, the film's atom first); contacts within 1.17 times their covalent radii and 0.7 Å of both atoms' shortest: Sn–Rh 20.2 per nm² at 2.61–2.83 Å, Au–Rh 23.7 per nm² at 2.66–3.23 Å, Au–Nb 7.1 per nm² at 2.86–3.32 Å, Sn–Nb 7.1 per nm² at 2.90–3.29 Å", "structure": {"cell_A": [[-7.719, 0.0, 0.0], [-3.86, -10.917, 0.0], [0.0, 0.0, 40.32]], "symbols": "Rh Nb Rh Rh Rh Nb Rh Rh Rh Nb Rh Rh Rh Nb Rh Rh Rh Nb Rh Rh Rh Nb Rh Rh Rh Nb Rh Rh Rh Nb Rh Rh Rh Nb Rh Rh Rh Nb Rh Rh Rh Nb Rh Rh Rh Nb Rh Rh Rh Nb Rh Rh Rh Nb Rh Rh Rh Nb Rh Rh Rh Nb Rh Rh Rh Nb Rh Rh Rh Nb Rh Rh Rh Nb Rh Rh Rh Nb Rh Rh Sn Au Sn Au Sn Au Sn Au Sn Au Sn Au Sn Au Sn Au Sn Au Sn Au Sn Au Sn Au Sn Au Sn Au Sn Au Sn Au Sn Au Sn Au Sn Au Sn Au Sn Au Sn Au Sn Au Sn Au Sn Au", "substrate_atoms": 80, "positions_from_the_learned_potential_A": [[-5.78, -0.98, 7.26], [-7.72, -5.38, 8.49], [-7.72, -2.7, 8.5], [-5.79, -4.07, 9.81], [-5.79, -1.36, 9.82], [-7.72, -2.73, 11.14], [-7.72, -5.46, 11.17], [-5.79, -1.37, 12.53], [-5.79, -4.1, 12.54], [-7.72, -5.46, 13.88], [-7.72, -2.73, 13.88], [-5.79, -4.1, 15.24], [-5.79, -1.37, 15.24], [-7.74, -2.71, 16.59], [-7.72, -5.45, 16.63], [-5.79, -1.33, 17.93], [-5.8, -4.07, 17.94], [-7.66, -5.52, 19.33], [-7.7, -2.68, 19.26], [-5.83, -1.24, 20.66], [-1.92, -0.98, 7.26], [-3.86, -5.38, 8.49], [-3.86, -2.7, 8.5], [-1.93, -4.07, 9.81], [-1.93, -1.36, 9.82], [-3.86, -2.73, 11.14], [-3.86, -5.46, 11.17], [-1.93, -1.37, 12.53], [-1.93, -4.1, 12.54], [-3.86, -5.46, 13.88], [-3.86, -2.73, 13.88], [-1.93, -4.1, 15.23], [-1.93, -1.36, 15.24], [-3.84, -2.73, 16.61], [-3.86, -5.46, 16.6], [-1.94, -1.33, 17.98], [-1.93, -4.09, 17.95], [-3.92, -5.42, 19.21], [-3.88, -2.69, 19.3], [-1.98, -1.11, 20.68], [-5.78, -6.43, 7.26], [-7.72, -10.84, 8.49], [-7.72, -8.16, 8.5], [-5.79, -9.52, 9.81], [-5.79, -6.82, 9.82], [-7.72, -8.19, 11.14], [-7.72, -10.91, 11.17], [-5.79, -6.83, 12.53], [-5.79, -9.56, 12.54], [-3.86, 0.0, 13.88], [-7.72, -8.19, 13.88], [-5.79, -9.55, 15.23], [-5.79, -6.83, 15.26], [-7.72, -8.17, 16.6], [-7.71, -10.9, 16.6], [-5.8, -6.81, 18.02], [-5.79, -9.54, 17.94], [-3.95, -0.04, 19.26], [-7.75, -8.16, 19.39], [-5.68, -6.65, 20.8], [-9.64, -6.43, 7.26], [-3.86, -10.84, 8.49], [-3.86, -8.16, 8.5], [-9.65, -9.52, 9.81], [-9.65, -6.82, 9.82], [-3.86, -8.19, 11.14], [-3.86, -10.91, 11.17], [-9.65, -6.83, 12.53], [-9.65, -9.56, 12.54], [0.0, 0.0, 13.88], [-3.86, -8.19, 13.88], [-9.65, -9.55, 15.24], [-9.65, -6.82, 15.26], [-3.86, -8.18, 16.62], [-3.86, -10.9, 16.6], [-9.63, -6.78, 18.01], [-9.64, -9.51, 17.95], [-7.64, -0.04, 19.24], [-3.82, -8.15, 19.3], [-9.83, -6.5, 20.77], [-6.89, -7.6, 33.06], [-5.59, -5.42, 31.96], [-8.14, -5.42, 30.52], [-5.59, -5.42, 29.12], [-6.9, -7.6, 27.73], [-5.59, -5.42, 26.34], [-8.11, -5.27, 25.29], [-6.0, -6.36, 23.68], [-7.81, -7.68, 22.07], [-7.82, -4.58, 22.62], [-10.75, -9.78, 33.06], [-9.45, -7.6, 31.96], [-4.28, -7.6, 30.52], [-9.45, -7.6, 29.12], [-10.76, -9.79, 27.73], [-9.45, -7.6, 26.34], [-4.26, -7.71, 25.27], [-9.73, -6.76, 23.71], [-5.71, -9.37, 20.7], [-3.91, -8.27, 22.5], [-6.89, -3.23, 33.06], [-5.59, -1.05, 31.96], [-0.42, -1.05, 30.52], [-5.59, -1.05, 29.12], [-6.9, -3.24, 27.73], [-5.59, -1.05, 26.34], [-0.38, -1.0, 25.08], [-6.12, -2.32, 23.25], [-1.88, -3.75, 20.73], [-7.74, -0.22, 22.42], [-3.04, -1.05, 33.06], [-5.59, -9.78, 31.96], [-8.14, -9.78, 30.52], [-5.59, -9.79, 29.12], [-3.04, -1.05, 27.73], [-5.59, -9.79, 26.34], [-8.22, -9.82, 25.27], [-6.18, -9.58, 23.53], [-3.97, -0.67, 22.45], [-9.67, -9.45, 20.88], [-3.04, -5.42, 33.06], [-1.73, -3.23, 31.96], [-4.28, -3.23, 30.52], [-1.73, -3.24, 29.12], [-3.04, -5.42, 27.73], [-1.73, -3.24, 26.34], [-4.28, -3.27, 25.07], [-2.03, -2.53, 23.35], [-3.91, -5.14, 22.41], [-5.81, -3.91, 20.81]], "relaxed_positions_A": [[-5.78, -0.98, 7.26], [-7.72, -5.38, 8.49], [-7.72, -2.7, 8.5], [-5.79, -4.07, 9.81], [-5.79, -1.36, 9.82], [-7.72, -2.73, 11.14], [-7.72, -5.46, 11.17], [-5.79, -1.37, 12.53], [-5.79, -4.1, 12.54], [-7.72, -5.46, 13.88], [-7.72, -2.73, 13.88], [-5.79, -4.09, 15.25], [-5.79, -1.35, 15.24], [-7.73, -2.71, 16.6], [-7.72, -5.44, 16.64], [-5.78, -1.33, 17.95], [-5.8, -4.05, 17.94], [-7.65, -5.48, 19.34], [-7.69, -2.67, 19.26], [-5.83, -1.24, 20.66], [-1.92, -0.98, 7.26], [-3.86, -5.38, 8.49], [-3.86, -2.7, 8.5], [-1.93, -4.07, 9.81], [-1.93, -1.36, 9.82], [-3.86, -2.73, 11.14], [-3.86, -5.46, 11.17], [-1.93, -1.37, 12.53], [-1.93, -4.1, 12.54], [-3.86, -5.46, 13.88], [-3.86, -2.73, 13.88], [-1.92, -4.09, 15.24], [-1.93, -1.35, 15.24], [-3.84, -2.72, 16.61], [-3.85, -5.44, 16.61], [-1.92, -1.33, 17.99], [-1.93, -4.06, 17.94], [-3.91, -5.42, 19.23], [-3.87, -2.66, 19.3], [-1.95, -1.11, 20.68], [-5.78, -6.43, 7.26], [-7.72, -10.84, 8.49], [-7.72, -8.16, 8.5], [-5.79, -9.52, 9.81], [-5.79, -6.82, 9.82], [-7.72, -8.19, 11.14], [-7.72, -10.91, 11.17], [-5.79, -6.83, 12.53], [-5.79, -9.56, 12.54], [-3.86, 0.0, 13.88], [-7.72, -8.19, 13.88], [-5.79, -9.54, 15.24], [-5.79, -6.82, 15.26], [-7.72, -8.17, 16.6], [-7.71, -10.89, 16.62], [-5.8, -6.8, 18.04], [-5.79, -9.52, 17.93], [-3.94, -0.02, 19.27], [-7.73, -8.14, 19.37], [-5.75, -6.66, 20.78], [-9.64, -6.43, 7.26], [-3.86, -10.84, 8.49], [-3.86, -8.16, 8.5], [-9.65, -9.52, 9.81], [-9.65, -6.82, 9.82], [-3.86, -8.19, 11.14], [-3.86, -10.91, 11.17], [-9.65, -6.83, 12.53], [-9.65, -9.56, 12.54], [0.0, 0.0, 13.88], [-3.86, -8.19, 13.88], [-9.64, -9.54, 15.25], [-9.65, -6.81, 15.26], [-3.85, -8.17, 16.63], [-3.86, -10.88, 16.6], [-9.63, -6.76, 18.03], [-9.64, -9.49, 17.96], [-7.62, -0.02, 19.25], [-3.82, -8.11, 19.31], [-9.75, -6.51, 20.77], [-6.96, -7.59, 33.09], [-5.66, -5.41, 31.99], [-8.21, -5.41, 30.55], [-5.66, -5.41, 29.14], [-6.96, -7.6, 27.75], [-5.66, -5.41, 26.37], [-8.15, -5.24, 25.25], [-6.03, -6.32, 23.7], [-7.81, -7.78, 22.17], [-7.84, -4.62, 22.54], [-10.82, -9.78, 33.09], [-9.52, -7.59, 31.99], [-4.35, -7.59, 30.55], [-9.52, -7.6, 29.14], [-10.82, -9.78, 27.75], [-9.52, -7.6, 26.37], [-4.3, -7.71, 25.26], [-9.77, -6.8, 23.73], [-5.72, -9.35, 20.69], [-3.94, -8.26, 22.48], [-6.96, -3.23, 33.09], [-5.66, -1.04, 31.99], [-0.49, -1.04, 30.55], [-5.66, -1.05, 29.14], [-6.96, -3.23, 27.75], [-5.66, -1.05, 26.37], [-0.44, -1.0, 25.02], [-6.21, -2.34, 23.27], [-1.9, -3.72, 20.72], [-7.69, -0.16, 22.41], [-3.1, -1.04, 33.09], [-5.66, -9.78, 31.99], [-8.21, -9.78, 30.55], [-5.66, -9.78, 29.14], [-3.11, -1.05, 27.75], [-5.66, -9.78, 26.37], [-8.26, -9.81, 25.24], [-6.17, -9.73, 23.52], [-3.94, -0.81, 22.46], [-9.65, -9.42, 20.85], [-3.1, -5.41, 33.09], [-1.8, -3.23, 31.99], [-4.35, -3.23, 30.55], [-1.8, -3.23, 29.14], [-3.11, -5.42, 27.75], [-1.8, -3.23, 26.37], [-4.39, -3.25, 25.11], [-2.19, -2.79, 23.43], [-3.91, -5.23, 22.36], [-5.79, -3.9, 20.81]], "largest_force_eV_per_A": 0.059}, "notes_on_the_results": {"warnings": ["The joined cell has rearranged, moving an atom of Au in AuSn by 4.0 Å, and another search could end elsewhere.", "The crystals have begun to react or mix, and the values include that. These atoms have lost at least half of their shortest bonds to their own crystal, and are bonded to the other: 2 Sn of AuSn (from Au to Rh).", "Alone, the slab of AuSn has rearranged, moving an atom of Au by 3.1 Å. Its bare levels are that slab's, and the work is measured against it."]}, "run_times": ["structure search with the learned potential PET-MAD and D3 (130 atoms): 391 s on 16 vCPUs (AMD EPYC).", "r²SCAN+rVV10 relaxation of a slab in our DFT code, 8 runs (50 to 130 atoms): 53 to 647 s each on 16 vCPUs (Intel Xeon).", "r²SCAN+rVV10 single point of a slab in our DFT code, 3 runs (130 atoms): 267 to 314 s each on 60 vCPUs (AMD EPYC, Intel Xeon).", "r²SCAN+rVV10 single point of a slab in our DFT code, 5 runs (50 to 80 atoms): 86 to 346 s each on 16 vCPUs (AMD EPYC, Intel Xeon)."]}